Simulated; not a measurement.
{"formula": "YTa2N4", "space_group": "Cmcm", "property": "surface energy and work function", "of": {"face": "(1 3 0)", "termination": "YN, with 2 N at 0.33 Å beneath it as cut"}, "method": {"name": "r²SCAN on a slab", "program": "dft", "known_error": "In our r²SCAN tests, work functions were 0.2 eV too low on average and up to 0.7 (37 faces of 16 crystals), and five elements' mean surface energies within 21% of measurement; compounds' are untested."}, "notes": ["The surface stress is rough: in our test on one face of a metal, it went from 0.8 to 1.9 N/m with the mesh and the thickness.", "The cut breaks 11.2 Ta–N (2.15 Å), 11.2 Ta–Ta (2.97 to 3.23 Å), 8.4 Y–N (2.35 to 2.41 Å), 5.6 Y–Ta (3.20 Å) and 2.8 Y–Y (3.12 Å) bonds per nm², for the two new faces together.", "The slab is bare and stoichiometric. A learned potential (PET-OMat) chose its cut and starting positions, from which r²SCAN relaxed it. A reconstruction may have been missed, and no other thickness was tried.", "The values leave out spin–orbit coupling."], "values": {"surface_energy_J_per_m2": 1.44, "work_function_eV": 2.41, "tensile_surface_stress_averaged_over_directions_N_per_m": 2.9, "outer_atoms_move_out_from_slab_middle_A": {"N": 0.07, "Y": -0.08}}, "structure": {"cell": {"a": 3.115, "b": 10.164, "c": 10.323}, "sites": [["Y", "4c", 0, 0.1166, 0.25], ["Ta", "8f", 0, 0.3711, 0.068], ["N", "4a", 0, 0, 0], ["N", "4c", 0, 0.4437, 0.25], ["N", "8f", 0, 0.2681, 0.6119]], "relaxed_in": "r²SCAN", "starting_structure": "a calculated one from the Open Quantum Materials Database", "slab": {"atoms": 70, "thickness_A": 11.5, "surface_cell": {"a": 6.9, "b": 10.32, "gamma": 90.0}}}, "ground_state": {"method": "r²SCAN", "program": "dft", "energy_above_hull_meV_per_atom": 0, "magnetic_order": "none"}, "run_times": {"this_property": ["The learned potential PET-OMat, first guess at the structure, which DFT may not use (14 atoms): 8 s on 4 vCPUs (AMD EPYC).", "The learned potential PET-OMat, screening and relaxations of candidate slabs, 3 runs (at most 112 atoms): from 55 s (1 face) to 6.8 min (13 faces) on 16 vCPUs (AMD EPYC), summing to 9.2 min.", "r²SCAN relaxation in a fixed cell (70 atoms, 24 k-points, cell with vacuum, 7 steps): 5 s on one H100 GPU.", "r²SCAN single point (70 atoms, 48 k-points, cell with vacuum): 77 s on 16 vCPUs (AMD EPYC).", "r²SCAN single point, 2 runs (14 atoms): 53 s (1,386 k-points) and 80 s (1,392 k-points) on 4 vCPUs (Intel Xeon 6975P-C).", "r²SCAN relaxation in a fixed cell, 2 runs (cell with vacuum): 60 s (28 atoms, 84 k-points, 6 steps) and 88 s (98 atoms, 16 k-points, 9 steps) on 16 vCPUs (AMD EPYC).", "r²SCAN single point, 3 runs: from 60 s (14 atoms, 1,512 k-points) to 93 s (28 atoms, 198 k-points, cell with vacuum) on 16 vCPUs (AMD EPYC), summing to 3.8 min.", "Together these used 4.6 vCPU-hours and 5 s of an H100.", "These runs were for 3 cuts of its faces together."]}}